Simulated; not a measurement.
{"formula": "Na6MnI2Br6", "space_group": "Fm-3m", "property": "relaxed structure and formation energy", "method": {"name": "r²SCAN+U+rVV10 (U = 1.7 eV on Mn)", "program": "dft", "known_error": "On oxides and halides with a U in our tests, it missed measured formation enthalpies by 0.03 eV per atom and volumes by 2% on average. Its competing phases and elements may have used any of our builds. Put on one zero, their energies agreed within 0.13 meV per atom in nine of ten, but about one magnetic run in fifty ended in another state."}, "notes": ["A learned potential took the relaxation's first steps, and DFT finished it. No distortion of lower symmetry was looked for, except any that an order of spins or orbitals brings, so the crystal may be unstable against one.", "The values with spin–orbit coupling rest on a further run, with no atom moved and the spins started along c. All the others leave it out.", "The hull is built from a list of measured and predicted phases of these elements, in the same method. Most of those were relaxed by a learned potential and then loosely by DFT, which in a few left the potential's cell as it was.", "The energies of the metals with a U, and of O₂, F₂ and Cl₂, each have a shift that is fitted to measured formation enthalpies.", "The formation energy is relative to bcc Na, Mn's fitted energy, solid I₂ and solid Br₂.", "Our list of phases has no other structure of this formula, so none was compared.", "Its gap is called direct or indirect in the zone of the magnetic cell, which is twice as large as the crystal's primitive cell and folds its bands.", "In our tests on five chlorides and bromides, the gap in r²SCAN with a U was up to 1.5 eV too narrow.", "r²SCAN+U+rVV10 can choose the wrong magnetic order, or give one to a crystal that really has none."], "caution": "Some of these results are doubtful; see the notes after them.", "structure": {"cell": {"a": 12.069}, "sites": [["Na", "24d", 0, 0.25, 0.25], ["Mn", "4a", 0, 0, 0], ["I", "8c", 0.25, 0.25, 0.25], ["Br", "24e", 0.2272, 0, 0]], "relaxed_in": "r²SCAN+U+rVV10 (U = 1.7 eV on Mn)", "before_relaxation": {"source": "a calculated one, made by putting other elements into a structure from the Materials Project or the Crystallography Open Database and relaxing it with the learned potential PET-OMat", "space_group": "Fm-3m", "cell": {"a": 12.329}, "sites": [["Na", "24d", 0, 0.25, 0.25], ["Mn", "4a", 0, 0, 0], ["I", "8c", 0.25, 0.25, 0.25], ["Br", "24e", 0.2226, 0, 0]]}}, "values": {"formation_energy_eV_per_atom": -1.576, "energy_above_hull_meV_per_atom": 33, "band_gap_eV": 4.22, "gap_is_direct": true, "least_direct_gap_eV": 4.22, "density_g_per_cm3": 3.5, "volume_Å3_per_atom": 29.3, "magnetic_order": "antiferromagnetic", "kind_of_order_is_decided_in_this_method": false, "net_moment_μB_per_formula_unit": 0.0, "formation_energy_with_spin_orbit_eV_per_atom": -1.57, "band_gap_with_spin_orbit_eV": 4.2, "dimensions_of_bonding": 3, "is_polar": false, "nearest_neighbours_Å": {"Mn–Br": 2.74, "Na–I": 3.02}, "neighbours": {"Na": "2 I at 3.02 Å and 4 Br at 3.03 Å [NaI₂Br₄ octahedron, angles 80 to 100°]", "Mn": "6 Br at 2.74 Å [MnBr₆ octahedron]", "I": "6 Na at 3.02 Å", "Br": "1 Mn at 2.74 Å and 4 Na at 3.03 Å"}, "lowest_mixture_of_other_formulas": [{"formula": "NaBr", "space_group": "Fm-3m", "share_of_atoms": 0.8, "formation_energy_eV_per_atom": -1.8, "structure_is_from": "the Materials Project"}, {"formula": "MnI2", "space_group": "P-3m1", "share_of_atoms": 0.2, "formation_energy_eV_per_atom": -0.848, "structure_is_from": "the Materials Project"}], "energy_above_that_mixture_meV_per_atom": 33}, "notes_on_the_results": {"notes": ["Through its 2 I and 4 Br, Na shares edges with 8 Na and 2 Mn, and corners with 6 Na (Na–I/Br–Na 170 to 180°). Through its 6 Br, Mn shares edges with 12 Na.", "The magnetic order is undecided, since the lowest states are too close to rank with confidence. The spins lie 8.5 Å or more apart and hardly couple, so they would be paramagnetic at all but the lowest temperatures.", "The gap depends on the order: in r²SCAN+U+rVV10 and on the same k-points, another state, with a net moment of 5.0 μB per formula unit, has a gap that is 0.16 eV narrower.", "Occupations of the d shells' natural orbitals, out of 1 for each spin, with U = 1.7 eV on Mn: Mn, majority 1.00 × 5 and minority 0.09 × 2, 0.02 × 3."]}, "run_times": {"relaxation_and_ground_state": ["The learned potential PET-OMat, first guess at the structure, which DFT may not use (15 atoms): 7 s on 4 vCPUs (Intel Xeon).", "r²SCAN+U+rVV10 single point, 4 runs (spin-polarised): from 7 s (15 atoms, 16 k-points, light settings) to 21 s (15 atoms, 32 k-points, light settings) on 4 vCPUs (Intel Xeon), summing to 59 s.", "r²SCAN+U+rVV10 single point, 4 runs (spin-polarised): from 6 s (30 atoms, 16 k-points, light settings) to 18 s (30 atoms, 54 k-points) on 16 vCPUs (Intel Xeon), summing to 40 s.", "r²SCAN+U+rVV10 relaxation (15 atoms, 3×3×3 k-mesh, spin-polarised, 5 steps): 10 s on 16 vCPUs (Intel Xeon).", "r²SCAN+U+rVV10 single point with band energies, 3 runs (30 atoms, spin-polarised): from 14 s (54 k-points, bands at 8 k-points) to 30 s (54 k-points, bands at 16 k-points) on 16 vCPUs, summing to 63 s.", "r²SCAN+U+rVV10+SOC single point with band energies (30 atoms, 8 k-points, bands at 10 k-points): 31 s on 16 vCPUs (AMD EPYC).", "Together these used 43 vCPU-minutes."]}}